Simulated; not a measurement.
{"formula": "CaRu2Si2", "space_group": "I4/mmm", "property": "Mössbauer parameters", "of": {"nucleus": "99Ru"}, "method": {"name": "r²SCAN", "program": "dft", "known_error": "In our tests its isomer shifts missed 11 measured ones by 0.06 mm/s on average, of a range of 1.9."}, "notes": ["The parameters are for atoms at rest. Velocities are for the γ ray of 89.4 keV. The coupling is eQVzz, for the excited level's tabulated quadrupole moment Q of +231 mb (Stone, IAEA, INDC(NDS)-0833, 2021).", "The isomer shift is against Ru metal, from the density at the nucleus by a straight line that is fitted to the measured shifts of 11 sites. Four of those are complex ions, which we calculated in salts of our own choice. We haven't compared this nucleus's calculated couplings with measured ones."], "structure": {"cell": {"a": 4.192, "c": 9.593}, "sites": [["Ca", "2a", 0, 0, 0], ["Ru", "4d", 0, 0.5, 0.25], ["Si", "4e", 0, 0, 0.3637]], "relaxed_in": "r²SCAN", "starting_structure": "a calculated one, made by putting other elements into a structure from the Materials Project or the Crystallography Open Database and relaxing it with the learned potential PET-OMat"}, "values": {"sites": {"Ru": {"isomer_shift_mm_per_s": -0.3, "quadrupole_coupling_mm_per_s": 0.75, "Vzz_1e21_V_per_m2": 9.64, "asymmetry": 0, "Vzz_axis": "along c"}}}, "ground_state": {"method": "r²SCAN", "program": "dft", "energy_above_hull_meV_per_atom": 0, "magnetic_order": "none"}, "notes_on_the_results": {"notes": ["By Löwdin's projections, Ru's d orbitals hold 7.61 electrons, and dxy + dx²−y² − (dxz + dyz)/2 − dz² is −0.24, with z along the axis of Vzz. These counts move charge from anions to cations, so they compare only between sites with like neighbours, and to about 0.03 electron. A positive imbalance makes Vzz more positive, but uneven p orbitals, which aren't counted, often outweigh it."]}, "run_times": {"this_property": ["r²SCAN single point with electric field gradients, 2 runs (5 atoms): 12 s (4,800 k-points) and 12 s (2,304 k-points) on 4 vCPUs (AMD EPYC).", "r²SCAN single point (5 atoms, 1,152 k-points): 6 s on 4 vCPUs (AMD EPYC).", "Together these used 2.0 vCPU-minutes."]}}